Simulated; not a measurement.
{"formula": "Mg4InGa3", "space_group": "P4/mmm", "property": "optical response and colour of a metal", "method": {"name": "r²SCAN", "program": "dft", "known_error": "In our tests on 21 metals, its reflectance near 633 nm missed the measured one by 4 percentage points in the median, but by 19 to 28 in copper, TiN and AuAl₂, and in an earlier test by 38 in VN."}, "notes": ["The spectrum is that of independent particles, without local fields or spin–orbit coupling. The free electrons' damping isn't calculated, but taken as 0.1 eV. The transitions between bands are smeared by 0.1 eV, and their lifetimes, which would smooth peaks and dips, are left out.", "A reflectance is a flat surface's at normal incidence, and the colour is that of its mirror reflection in daylight. They and ε are means over polarisations. The film is free-standing and has that mean ε, and the sunlight is AM1.5G. The sphere is far smaller than the wavelength, and a value for a range is a mean over photon energy. The dip is the lowest clear local minimum from 390 to 750 nm, and its place is only rough.", "The lowest plasmon is taken as the first energy at which ε₁ rises through zero with an ε₂ under 2, or under 5 if that zero is sharp. The strongest peak of energy loss can lie far higher. Over 8 eV ε₁ often grazes zero, so the plasmon can be many eV wide, and another zero could have counted. Its energy hasn't been tested against measurement."], "caution": "The crystal's structure or ground state is in some doubt; see the notes after the results.", "values": {"unscreened_plasma_energy_of_free_electrons_eV": 8.91, "least_unscreened_plasma_energy_over_polarisations_eV": 8.7, "polarisation_of_plasmon_and_onset": "none, as they are those of the mean ε", "lowest_plasmon_eV": 12.56, "interband_onset_eV": null, "reflectance_percent": {"450 nm": 74, "550 nm": 61, "633 nm": 95, "650 nm": 96}, "permittivity_at_633_nm": {"ε1": -21, "ε2": 2.4}, "dip_in_reflectance": {"wavelength_nm": 530, "reflectance_percent": 32}, "interband_ε2": {"0.5 eV": 94, "0.75 eV": 23, "1 eV": 10, "1.25 eV": 5.2, "1.5 eV": 2.9, "2 eV": 1.2, "3 eV": 14, "5 eV": 1.4}, "plasmonic_quality_−ε1/ε2_at_633_nm": 8.9, "colour_CIELAB": {"L*": 87, "a*": 30, "b*": -2, "C*": 30}, "sunlight_absorbed_by_an_opaque_piece_percent": 12, "daylight_through_a_10_nm_film_percent": 48, "width_of_hyperbolic_range_eV": 0.0, "absorption_of_a_small_sphere_in_water_um2_per_um3": {"400 to 700 nm": 11, "700 to 1350 nm": 0.36}, "mean_interband_ε2_from_800_to_2500_nm": 18}, "structure": {"cell": {"a": 4.808, "c": 6.858}, "sites": [["Mg", "4i", 0, 0.5, 0.2623], ["In", "1a", 0, 0, 0], ["Ga", "1b", 0, 0, 0.5], ["Ga", "1c", 0.5, 0.5, 0], ["Ga", "1d", 0.5, 0.5, 0.5]], "relaxed_in": "r²SCAN", "starting_structure": "a calculated one from the Alexandria database"}, "ground_state": {"method": "r²SCAN", "program": "dft", "energy_above_hull_meV_per_atom": 64, "magnetic_order": "none"}, "notes_on_the_results": {"notes": ["The free electrons' plasma energy is 8.91 eV (9.0 across c and 8.7 along c). The mean ε₁ first rises through zero at 2.31 eV, but with an ε₂ of 5.7 that is too damped to count as a plasmon. The lowest zero that is sharp, or has little loss, is the plasmon at 12.56 eV.", "Up to 8 eV, the mean ε₂ of the transitions between bands has a local peak of 31 at 2.6 eV. It is already over 1 at 0.3 eV, the lowest energy that is looked at, so no onset is given. A clear window, in which it stays under 1 just above the plasmon, is looked for only where the plasmon lies under 5 eV.", "Between 0.5 and 5 eV, a small sphere of it in water absorbs with its most prominent peak at 2.25 eV, where its cross-section for each volume is 70 μm² per μm³ and ε is −4.1 + 3.4i for the polarisation that absorbs most. The sphere's plasmon needs ε₁ near −3.5 and a small ε₂.", "The remaining notes are on the crystal's structure and ground state.", "Started from a learned potential's guess instead, DFT relaxes the crystal into another form, with space group P4/mmm and 19.57 Å³ per atom, which is 19 meV per atom lower, and which the energy above the hull doesn't count."]}, "run_times": {"this_property": ["r²SCAN single point with independent-particle optics (8 atoms, 392 k-points, 196-point k-mesh for the optics, 95 bands, k·p interpolation between the k-points): 79 s on 4 vCPUs (Intel Xeon)."]}}